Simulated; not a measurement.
{"property": "capture of carriers at a defect's level", "host": "wurtzite AlN", "formula": "AlN", "space_group": "P6_3mc", "defect": "Ga on a site of Al next to an interstitial N", "symbol": "Ga_Al–N_i", "level": "(+2/+1)", "series": ["Capture at the levels of Ga_Al–N_i in wurtzite AlN", "Capture at the (+2/+1) level of Ga_Al in wurtzite AlN, alone and with a neighbouring defect", "Capture at the (+2/+1) level of N_i in wurtzite AlN, alone and with a neighbouring defect"], "method": "Every value is calculated by DFT, and not measured, in our plane-wave PAW DFT code. Each is under its method's name: the screened hybrid HSE06; DD-r²SCAN, which is r²SCAN with a share of 1/ε∞ = 0.236 of unscreened exact exchange; the middle-range hybrid HISS; or plain r²SCAN, whose gap is too narrow. The cell has 160 sites, on r²SCAN's lattice, with one mean-value k-point and smooth cutoffs centred on 480 eV (HSE06 and HISS) and 510 eV (DD-r²SCAN and r²SCAN). Each charge's start came from a search of many sites, shapes and spins in r²SCAN and HSE06, on an earlier build. HSE06 relaxed those starts. To find two states that a downhill path joins, one charge's structure is then given the other charge and relaxed. Each method relaxed both states at those spins, and followed each along the line through the minima, with closed shells kept unpolarised. Lower electronic states were searched for at both minima's structures, and not at the other points. The points take a looser SCF tolerance than the default, which moved a test's energy by under 0.2 meV. Where the carrier leaves its orbital on the defect, the difference of the two curves is extended as a straight line. Levels have Kumagai and Oba's correction (Phys. Rev. B 89, 195205), and count from that method's own band edges. The ions beyond the cell are added, as a second vibration that a point charge displaces, to the relaxation energies, Huang–Rhys factors, light, barriers and cross-sections. Cross-sections follow Alkauskas, Yan and Van de Walle (Phys. Rev. B 90, 075202), on each method's anharmonic curves. All take HSE06's electron–phonon coupling with the bands within 26 meV of the edge, uncorrected for the cell's charge, and a point charge's Sommerfeld factor at HSE06's harmonic mean mass. That analysis is by our own code. There is no spin–orbit coupling, dispersion term, vibrational entropy or narrowing of the gap by vibrations.", "lab_check": {"result": "This kind missed most of the marks that were set before it was compared with measurements. Only its levels passed. The figures are HSE06's, mostly for Si, Ge and GaN, and no gate oxide or silicon nitride was checked.", "levels": "Passed in HSE06 and DD-r²SCAN, and missed in the other two. 55 of 57 were found, and missed by 0.13 eV on average (10% of the gap), and by up to 0.67. DD-r²SCAN's missed by 0.13, HISS's by 0.18 and r²SCAN's by 0.28. Differences within a host missed by 0.14 eV, which is 90% of their mean size, though those over 0.2 eV had the right sign in 93% of pairs. The only three in oxides (Ga₂O₃ and ZnO) were all about 0.4 eV too shallow (34 to 71% of their depth). HSE06's gaps of GaN and AlN are 8% too narrow, and the other hybrids' 5 to 16% too wide. Oxides' gaps may be further off.", "relaxation_energies": "Missed. 20 were too large by 0.17 eV on average (53% of the measured mean), as an offset and not a factor, and the other hybrids' were larger still. In GaN about 0.07 eV of that comes from how the measured ones are defined. Changes within a host were good to 28%, and those over 0.1 eV had the right sign in 96% of pairs. Ten phonon energies were 37% too low, largely as they leave out the ions beyond the cell.", "light": "Missed. All 16 energies were too low, by 0.45 eV on average (17%; DD-r²SCAN's missed by 12% and HISS's by 11%) and by up to 1.3 in ZnO, though changes over 0.2 eV within a host all had the right sign. Ten widths in GaN were within 11% on average, but their order was unreliable.", "cross_sections": "Missed badly. 30 of 44 got a value. The 16 that release under three times their relaxation energy were off by a median factor of 10, and by up to 10⁵. The other 14 were off by a median factor of about 6,000, and by up to 10¹⁰ or more, nearly all too low, as were all 7 at attractive centres.", "barriers": "Missed. The cross-sections' own had a value for only 11, which missed by 0.02 eV on average, or as much as their size. Of the 16 classical barriers on the curves, 8 were under 0.1 eV, and the rest were 0.12 to 2.3 eV. So a high barrier or a small cross-section here doesn't show that the real capture is slow."}, "known_error": "A random sample, of 69 levels of 25 defects, was repeated in HSE06 in a cell about twice as large, at one k-point. In gaps over 2 eV the levels moved by 0.3% of the gap on average, the relaxation energies by 1.5% of their mean and the barriers by 5% of theirs. In narrower gaps those were 1.3%, 7% and 27%, the last mostly in a few cases. Cross-sections typically moved under twofold, but at worst by over 10⁵ (in Ge). By the later, fuller set of those repeats, about one in nine distances between the minima, and one in seven Huang–Rhys factors, moved by 10% or more. Searching 26 crossings in all coordinates changed their barriers by about 20% of their mean, and lowered 5 by over 0.1 eV. In a small cell, VASP's HSE06 repeated 172 sums of the two relaxation energies to 0.3% of their mean in the wider gaps, and to 0.5% in the narrower. In one more it ended in another electronic state, and was 55% higher. A barrier that rests on an extended curve is rough. Searching 61 defects again, with three times the random moves, found a lower state at 7 of their 183 stable charges (4%).", "definitions": "Q is the mass-weighted distance along the straight line from the higher charge's minimum (x = 0) to the lower's (x = 1). A charge's relaxation energy is its energy at the other's structure above its own minimum. Its phonon energy is from the cell's curvature along Q about that minimum, and its Huang–Rhys factor counts the phonons in its relaxation. A barrier on the curves is the least classical energy at which the two states meet, with the carrier at its band's edge. Tunnelling or a crossing off the line can make a real activation energy far lower, and a repulsive centre's field adds to it. Marcus's is (released − λ)²/4λ, for the mean relaxation energy λ, where the two are within twofold. A capture is inverted if it releases more than the final charge's relaxation energy. Light's energies are vertical ones, between the level and that band's edge. They're given where they lie in the gap and both charges keep the carrier on the defect, and don't show that it glows. A width is at half height, for a Gaussian. It takes one vibration along the line for all those in the cell, and so is narrower than they would give wherever soft and stiff ones both take part. A cross-section is for direct capture by many phonons alone, into one final structure, and is the coefficient over √(3kT/m), with the density-of-states mass. It leaves out capture through excited or hydrogen-like states, other vibrations, Auger capture and light, so a real one can be far larger. The carrier is taken to be in its band, though many oxides trap holes by themselves. A host's atom between the sites, with an empty site beside it, has sometimes just swung aside by about 1 Å, with its bonds whole. A small v is a vacancy.", "notes_with_values_in_HSE06_unless_they_name_another_method": ["Some of these results are doubtful; see the notes after them."], "band_gap_eV": {"HSE06": 5.59, "DD-r²SCAN": 6.65, "HISS": 6.62, "r²SCAN": 4.91}, "level_above_valence_band_eV": {"HSE06": 0.71, "DD-r²SCAN": 1.01, "HISS": 1.0, "r²SCAN": 0.12}, "distance_between_the_minima_u½Å": {"HSE06": 2.81, "DD-r²SCAN": 2.78, "HISS": 2.85, "r²SCAN": 1.67}, "longest_move_of_an_atom_Å": {"HSE06": 0.43, "DD-r²SCAN": 0.42, "HISS": 0.42, "r²SCAN": 0.22}, "part_of_each_relaxation_energy_from_ions_beyond_the_cell_eV": 0.2, "states": [{"charge": 2, "net_spin_μB": 1, "structure_in_HSE06": "One Ga lies 0.42 Å from a 4-fold site of Al, with 3 N at 1.86 to 1.87 Å. One N lies 0.75 Å from a 4-fold site of N, with 1 N at 1.17 Å and 1 Al at 1.94 Å. Those two atoms are 2.45 Å apart. Of the host's other atoms, these have drawn together: Al–N from 3.08 to 2.27 Å. Of the host's other atoms, these have drawn apart: Al–N from 1.90 to 2.94 Å.", "relaxation_energy_eV": {"HSE06": 1.0, "DD-r²SCAN": 1.07, "HISS": 1.22, "r²SCAN": 0.71}, "phonon_energy_meV": {"HSE06": 32, "DD-r²SCAN": 31, "HISS": 33, "r²SCAN": 40}, "Huang_Rhys_factor": {"HSE06": 27.0, "DD-r²SCAN": 29.0, "HISS": 33.0, "r²SCAN": 15.0}}, {"charge": 1, "net_spin_μB": 2, "structure_in_HSE06": "One Ga lies 0.31 Å from a 4-fold site of Al, with 4 N at 1.89 to 1.96 Å. One N lies 0.63 Å from a 4-fold site of N, with 1 N at 1.26 Å, 1 Al at 1.90 Å and 1 Ga at 1.96 Å. Those two atoms are 1.96 Å apart. Of the host's other atoms, these have drawn apart: Al–N from 1.90 to 2.72 Å.", "relaxation_energy_eV": {"HSE06": 1.71, "DD-r²SCAN": 1.78, "HISS": 1.88, "r²SCAN": 1.04}, "phonon_energy_meV": {"HSE06": 56, "DD-r²SCAN": 57, "HISS": 59, "r²SCAN": 53}, "Huang_Rhys_factor": {"HSE06": 29.0, "DD-r²SCAN": 29.0, "HISS": 30.0, "r²SCAN": 18.0}}], "electron_capture": {"reaction": "Ga_Al–N_i(+2) + e⁻ → Ga_Al–N_i(+1)", "centre": "attractive", "energy_released_eV": {"HSE06": 4.88, "DD-r²SCAN": 5.64, "HISS": 5.62, "r²SCAN": 4.78}, "barrier_rests_on_an_extended_curve_in": "r²SCAN", "barrier_on_the_curves_eV": {"HSE06": "not found, as the level stops moving", "DD-r²SCAN": "not found, as the level stops moving", "HISS": "not found, as the level stops moving", "r²SCAN": "over 2.5"}, "Marcus's_barrier_eV": {"HSE06": 2.29, "DD-r²SCAN": "over 2.5", "HISS": "over 2.5", "r²SCAN": "over 2.5"}, "emitted_light_eV": {"HSE06": 3.17, "DD-r²SCAN": 3.85, "HISS": 3.74, "r²SCAN": 3.74}, "its_width_at_0_K_eV": {"HSE06": 0.52, "DD-r²SCAN": 0.55, "HISS": 0.54, "r²SCAN": 0.63}, "no_cross_section": "The curves give none."}, "hole_capture": {"reaction": "Ga_Al–N_i(+1) + h⁺ → Ga_Al–N_i(+2)", "centre": "repulsive", "energy_released_eV": {"HSE06": 0.71, "DD-r²SCAN": 1.01, "HISS": 1.0, "r²SCAN": 0.12}, "barrier_on_the_curves_eV": {"HSE06": 0.03, "DD-r²SCAN": 0.0, "HISS": 0.02}, "Marcus's_barrier_eV": {"HSE06": 0.08, "DD-r²SCAN": 0.03, "HISS": 0.05, "r²SCAN": 0.16}, "absorbed_light_that_frees_the_carrier_eV": {"HSE06": 2.43, "DD-r²SCAN": 2.79, "HISS": 2.87, "r²SCAN": 1.16}, "doubts_on_the_cross_section": "With the coupling at Ga_Al–N_i(+1) instead, HSE06 gives 9e-21 cm².", "direct_multiphonon_cross_section_at_300_K_cm²": {"HSE06": 4.1e-19, "DD-r²SCAN": 9.8e-19, "HISS": 6.2e-19}, "its_range_among_the_hybrids_in_decades": 0.4, "in_HSE06": {"coupling_eV_per_u½Å": 0.0063, "coupling_taken_at": "Ga_Al–N_i(+2)", "Sommerfeld_factor_at_300_K": 0.0011, "coefficient_at_300_K_cm³_per_s": 3.8e-12, "cross_section_cm²": {"150 K": 5.1e-20, "450 K": 1.1e-18}, "its_activation_energy_near_300_K_eV": 0.07}}, "agreement_between_methods": {"the_level_lies": {"in the gap's lower half": "HSE06, DD-r²SCAN, HISS and r²SCAN"}, "the_electron's_capture_is": {"inverted": "HSE06, DD-r²SCAN, HISS and r²SCAN"}, "the_hole's_capture_is": {"not inverted": "HSE06, DD-r²SCAN, HISS and r²SCAN"}, "range_of_λ_among_the_hybrids_as_percent_of_its_mean": 13}, "atoms_in_HSE06": {"orbital_that_takes_the_carrier": "By Löwdin's projections at x = 0.5 and one k-point, which can make like atoms differ, it has 43% on N2 (mostly p) and 30% on N1 (mostly p), and 1% on the half of the atoms that is furthest from the defect.", "bonds_and_near_distances_that_change_most_Å_from_+2_to_+1": ["N1–Ga1 2.449 → 1.959", "Al1–N6 2.268 → 2.645", "Al2–N2 2.008 → 1.885", "N1–N2 1.173 → 1.258", "Al3–N2 1.958 → 1.884", "Al4–N6 1.988 → 1.931"], "columns": "atom | place at x = 0, in Å from the defect's middle | move to x = 1, in Å | moments at x = 0 and 1, in μB | Bader charges likewise", "nearest_atoms": ["N1 | 0.92 -0.40 -0.70 | -0.35 -0.08 0.24 | 0.49 0.76 | -0.40 -0.78", "Ga1 | -0.92 0.40 0.70 | 0.07 -0.05 -0.09 | 0.01 0.06 | 1.63 1.68", "N2 | 1.29 -0.92 0.28 | 0.13 -0.06 0.05 | 0.26 0.71 | -0.71 -0.96", "N3 | -0.59 2.06 -0.06 | -0.03 0.04 0.00 | 0.01 0.03 | -2.20 -2.24", "N4 | -2.18 -0.73 -0.07 | -0.06 0.00 0.00 | 0.00 0.03 | -2.21 -2.25", "N5 | -0.57 0.19 2.53 | 0.00 0.00 -0.04 | 0.00 0.00 | -2.21 -2.25", "Al1 | 0.91 -0.69 -2.62 | -0.01 0.02 0.30 | 0.03 0.06 | 2.50 2.49", "Al2 | 2.79 0.33 0.74 | -0.01 -0.06 -0.04 | 0.03 0.05 | 2.48 2.48", "Al3 | 0.99 -2.81 0.70 | 0.03 0.03 0.00 | 0.04 0.05 | 2.48 2.48", "N6 | 0.96 -0.70 -4.89 | 0.00 0.00 -0.07 | 0.00 0.00 | -2.50 -2.49", "Al4 | 0.97 -0.71 -6.88 | 0.00 0.00 -0.02 | 0.00 0.00 | 2.48 2.48"]}, "curves_in_HSE06": {"columns": "x | Q in u½Å | the cell's energy in eV above its own minimum, of Ga_Al–N_i(+2) | of Ga_Al–N_i(+1). Brackets mark a point that the curve leaves out, as one charge's electrons are changing their state there or before it, and a dash one that wasn't obtained.", "points": ["-1.14 | -3.21 | 2.622 | (4.494)", "-0.90 | -2.52 | 1.432 | 3.417", "-0.65 | -1.82 | 0.641 | 2.683", "-0.44 | -1.24 | 0.251 | 2.254", "0.00 | 0.00 | 0.000 | 1.514", "0.25 | 0.70 | 0.048 | 1.040", "0.50 | 1.40 | 0.178 | 0.555", "0.75 | 2.10 | 0.406 | 0.163", "1.00 | 2.81 | 0.801 | 0.000", "1.24 | 3.48 | 1.431 | 0.195", "1.42 | 3.97 | (1.987) | 0.625", "1.60 | 4.50 | – | 1.426", "1.79 | 5.02 | – | 2.630"]}, "host_crystal": {"primitive_cell_Å": ["3.1071 0.0000 0.0000", "-1.5536 2.6908 0.0000", "0.0000 0.0000 4.9789"], "supercell_matrix": [[-4, 0, 0], [1, -2, 2], [2, 5, 0]], "nearest_image_Å": 12.4, "means_over_directions_in_r²SCAN": {"optical_permittivity": 4.24, "static_permittivity": 8.23, "mean_longitudinal_optical_phonon_meV": 113}, "masses_of_one_band_and_valley_in_HSE06": {"electron": {"density_of_states": 0.3, "harmonic_mean": 0.3}, "hole": {"density_of_states": 1.6, "harmonic_mean": 0.64}}}, "notes_on_the_results": {"notes_with_values_in_HSE06_unless_they_name_another_method": ["In HSE06, DD-r²SCAN and HISS the level stops moving along the line before it reaches the conduction band. An excited state, which an extended curve may follow, or other motions could still take it there, so this doesn't show that electrons are captured slowly.", "In r²SCAN an atom ended over 0.25 Å from its start, so the values are for another structure than HSE06's."]}, "run_times": ["HSE06 relaxation and search for lower electronic states in our DFT code, 3 runs (161 atoms): 20 to 22 s each on one H100.", "HSE06 in our DFT code: both charges' relaxations, the points of both curves, and the searches for lower electronic states (161 atoms): 136 s on one H100.", "HSE06 relaxation of the perfect supercell, and band edges in the primitive cell, in our DFT code (160 atoms): 16 s on one H200.", "HSE06 electron–phonon couplings with the band edges in our DFT code (161 atoms): 103 s on one H100.", "DD-r²SCAN in our DFT code: both charges' relaxations, the points of both curves, and the searches for lower electronic states (161 atoms): 182 s on one H100.", "DD-r²SCAN relaxation of the perfect supercell, and band edges in the primitive cell, in our DFT code (160 atoms): 17 s on one H200.", "HISS in our DFT code: both charges' relaxations, the points of both curves, and the searches for lower electronic states (161 atoms): 179 s on one H100.", "HISS relaxation of the perfect supercell, and band edges in the primitive cell, in our DFT code (160 atoms): 34 s on one H200.", "r²SCAN in our DFT code: both charges' relaxations, the points of both curves, and the searches for lower electronic states (161 atoms): 578 s on 32 vCPUs (Intel Xeon 6975P-C).", "r²SCAN relaxation of the perfect supercell, and band edges in the primitive cell, in our DFT code (160 atoms): 12 s on one H200."]}